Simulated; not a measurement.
{"formula": "Y6Co2Pt", "space_group": "Immm", "property": "relaxed structure and formation energy", "method": {"name": "r²SCAN", "program": "dft", "known_error": "On magnetic metals in our tests, it missed measured formation enthalpies by 0.08 eV per atom and volumes by 2% on average. Its competing phases and elements may have used any of our builds. Put on one zero, their energies agreed within 0.13 meV per atom in nine of ten, but about one magnetic run in fifty ended in another state."}, "notes": ["A learned potential took the relaxation's first steps, and DFT finished it. No distortion of lower symmetry was looked for, except any that an order of spins or orbitals brings, so the crystal may be unstable against one.", "The values with spin–orbit coupling rest on a further run, with no atom moved and the spins started along c. All the others leave it out.", "The hull is built from a list of measured and predicted phases of these elements, in the same method. Most of those were relaxed by a learned potential and then loosely by DFT, which in a few left the potential's cell as it was.", "In our tests the cohesive energies of 22 transition metals missed by 0.4 eV per atom on average, and a compound carries its elements' errors in proportion.", "The states at the Fermi level are averaged over about 0.1 eV.", "A label such as Y1 counts that element's sites, in the structure's order.", "The formation energy is relative to hcp Y (ferromagnetic in r²SCAN, unlike the real metal; the moments lower that metal by about 40 meV per Y atom), ferromagnetic fcc Co (lower in r²SCAN than its usual form) and fcc Pt.", "Our list of phases has no other structure of this formula, so none was compared.", "r²SCAN puts the magnetic metals Cr, Fe and Co too low in energy beside many of their compounds, so one that has been made can seem unstable, most of all where that element is among its competing phases. In our tests, the formation energies of CoSb, Co₂P, Zr₂Co, HfCo₂, FeGe, FeSi and Cr₃Si lay about 0.1 to 0.2 eV per atom above measured ones, but those of Pt's alloys with Cr or Fe (CrPt₃, FePt, FePt₃ and Fe₃Pt) lay about as far below.", "r²SCAN can give a metal moments that are too large, or that the real one lacks, and can choose the wrong order."], "caution": "Some of these results are doubtful; see the notes after them.", "structure": {"cell": {"a": 9.553, "b": 9.39, "c": 9.642}, "sites": [["Y", "8l", 0, 0.1827, 0.1694], ["Y", "8m", 0.3153, 0, 0.2533], ["Y", "8n", 0.3247, 0.2682, 0], ["Co", "4e", 0.1683, 0, 0], ["Co", "4i", 0, 0, 0.3899], ["Pt", "2b", 0, 0.5, 0.5], ["Pt", "2d", 0.5, 0, 0.5]], "relaxed_in": "r²SCAN", "before_relaxation": {"source": "a calculated one from the Alexandria database", "space_group": "Immm", "cell": {"a": 9.38, "b": 9.422, "c": 9.691}, "sites": [["Y", "8l", 0, 0.1866, 0.173], ["Y", "8m", 0.3117, 0, 0.2475], ["Y", "8n", 0.3218, 0.2718, 0], ["Co", "4e", 0.1626, 0, 0], ["Co", "4i", 0, 0, 0.3867], ["Pt", "2b", 0, 0.5, 0.5], ["Pt", "2d", 0.5, 0, 0.5]]}}, "values": {"formation_energy_eV_per_atom": -0.332, "energy_above_hull_meV_per_atom": 55, "cohesive_energy_eV_per_atom": 4.76, "band_gap_eV": 0.0, "states_at_fermi_level_per_eV_per_atom": 0.81, "unenhanced_sommerfeld_coefficient_mJ_per_K2_per_mol_of_atoms": 1.92, "density_g_per_cm3": 6.5, "volume_Å3_per_atom": 24.02, "magnetic_order": "ferrimagnetic", "kind_of_order_is_decided_in_this_method": false, "net_moment_μB_per_formula_unit": 0.08, "formation_energy_with_spin_orbit_eV_per_atom": -0.33, "band_gap_with_spin_orbit_eV": 0.0, "states_at_fermi_level_with_spin_orbit_per_eV_per_atom": 0.8, "dimensions_of_bonding": 3, "is_polar": false, "nearest_neighbours_Å": {"Co–Co": 2.12, "Y–Co": 2.73, "Y–Pt": 2.96}, "neighbours": {"Y1": "3 Co (1 at 2.73 and 2 at 2.86 Å), 10 Y at 3.27 to 3.63 Å and 1 Pt at 3.40 Å", "Y2": "2 Co at 2.82 and 3.29 Å, 2 Pt at 2.96 and 3.01 Å and 9 Y at 3.49 to 3.56 Å", "Y3": "3 Co (1 at 2.93 and 2 at 2.94 Å), 2 Pt at 3.02 and 3.79 Å and 9 Y at 3.35 to 3.63 Å", "Co1": "8 Y (2 at 2.82, 4 at 2.86 and 2 at 2.93 Å), 1 Pt at 3.17 Å and 1 Co at 3.22 Å", "Co2": "1 Co at 2.12 Å and 8 Y (2 at 2.73, 4 at 2.94 and 2 at 3.29 Å)", "Pt1": "8 Y (4 at 3.01 and 4 at 3.02 Å) and 2 Co at 3.17 Å", "Pt2": "12 Y (4 at 2.96, 4 at 3.40 and 4 at 3.79 Å) [distorted icosahedron]"}, "lowest_mixture_of_other_formulas": [{"formula": "YCo", "space_group": "R-3m", "share_of_atoms": 0.444, "formation_energy_eV_per_atom": -0.116, "structure_is_from": "the Materials Project"}, {"formula": "Y3Pt", "space_group": "Pnma", "share_of_atoms": 0.444, "formation_energy_eV_per_atom": -0.756, "structure_is_from": "the Materials Project"}, {"formula": "Y", "share_of_atoms": 0.111}], "energy_above_that_mixture_meV_per_atom": 55}, "notes_on_the_results": {"notes": ["Another order lies about as low in the rougher runs, and the net moment is small, so the kind of order isn't decided."]}, "run_times": {"relaxation_and_ground_state": ["The learned potential PET-OMat, first guess at the structure, which DFT may not use (18 atoms): 10 s on 4 vCPUs (AMD EPYC).", "r²SCAN single point, 2 runs (18 atoms): 28 s (72 k-points, light settings) and 46 s (3×3×3 k-mesh, spin-polarised) on 4 vCPUs (Intel Xeon).", "r²SCAN single point, 20 runs (spin-polarised): from 20 s (18 atoms, 72 k-points, light settings) to 3.5 min (36 atoms, 108 k-points) on 16 vCPUs, summing to 22 min.", "r²SCAN relaxation, 3 runs (spin-polarised): from 76 s (18 atoms, 96 k-points, 6 steps) to 3.3 min (36 atoms, 54 k-points, 6 steps) on 16 vCPUs (Intel Xeon), summing to 5.8 min.", "r²SCAN single point, 3 runs (spin-polarised, light settings): from 1.9 min (36 atoms, 36 k-points) to 3.0 min (18 atoms, 72 k-points) on 16 vCPUs (Intel Xeon), summing to 7.9 min.", "r²SCAN single point with band energies (18 atoms, 6×6×6 k-mesh, bands at 107 k-points, spin-polarised): 99 s on 16 vCPUs (Intel Xeon).", "r²SCAN single point with density of states (18 atoms, 45 k-points, 360-point k-mesh for the density of states, spin-polarised): 51 s on 16 vCPUs (Intel Xeon).", "r²SCAN+SOC single point with density of states (18 atoms, 45 k-points, 360-point k-mesh for the density of states): 1.9 min on 16 vCPUs (Intel Xeon).", "Together these used 11 vCPU-hours."]}}